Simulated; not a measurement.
{"formula": "Ti3PtAl2C", "space_group": "Fd-3m", "property": "electric field gradients and quadrupole couplings", "method": {"name": "r²SCAN", "program": "dft", "known_error": "These runs use's own PAW data, which differ from the ground state's."}, "notes": ["The gradients are for atoms at rest. Vzz is the tensor's principal value of largest size. A coupling is the size of eQVzz/h, for the isotope's tabulated quadrupole moment Q (Stone, IAEA, INDC(NDS)-0833, 2021).", "Spin–orbit coupling is left out, which can move the gradients at and beside Pt. In our tests it moved some heavy elements' by next to nothing, and Bi's in Bi₂Se₃ by over half.", "We haven't compared a gradient at Pt with measurement, so the known error doesn't cover it."], "caution": "Some of these results are doubtful; see the notes after them.", "structure": {"origin_choice": 2, "cell": {"a": 11.606}, "sites": [["Ti", "48f", 0.4401, 0.125, 0.125], ["Pt", "16c", 0, 0, 0], ["Al", "32e", 0.21, 0.21, 0.21], ["C", "16d", 0.5, 0.5, 0.5]], "relaxed_in": "r²SCAN", "starting_structure": "a guess, made by putting other elements into another crystal's structure, and relaxing or resizing it with learned potentials"}, "values": {"sites": {"Ti": {"Vzz_1e21_V_per_m2": -5.11, "asymmetry": 0.38, "isotope": "49Ti", "quadrupole_coupling_size_MHz": 30.5, "highest_NQR_line_MHz": 6.44}, "Pt": {"Vzz_1e21_V_per_m2": 2.55, "asymmetry": 0.0, "Vzz_axis": "along ⟨111⟩"}, "Al": {"Vzz_1e21_V_per_m2": 0.22, "asymmetry": 0.0, "isotope": "27Al", "quadrupole_coupling_size_MHz": 0.768, "highest_NQR_line_MHz": 0.23}, "C": {"Vzz_1e21_V_per_m2": -0.42, "asymmetry": 0.0}}}, "ground_state": {"method": "r²SCAN", "program": "dft", "energy_above_hull_meV_per_atom": 0, "magnetic_order": "none"}, "notes_on_the_results": {"notes": ["At Pt, a coarser mesh of k-points changes the gradient by 14%.", "Among the atoms of Pt, Vzz lies along 4 different directions.", "By Löwdin's projections in the DFT code, Pt's d orbitals hold 8.96 electrons, and dxy + dx²−y² − (dxz + dyz)/2 − dz² is −0.04, with z along the axis of Vzz. These counts move charge from anions to cations, so they compare only between sites with like neighbours, and to about 0.03 electron. A positive imbalance makes Vzz more positive, but uneven p orbitals, which aren't counted, often outweigh it.", "The gradient at Pt is what is left of large parts that cancel.", "At Ti, Al and C, a coarser mesh of k-points may change the gradient by up to a quarter, or by 0.04 × 10²¹ V/m² where it is small."]}, "run_times": {"this_property": ["r²SCAN single point with electric field gradients (28 atoms, 7×7×7 k-mesh): 52 s on 4 vCPUs (Intel Xeon).", "r²SCAN single point with electric field gradients on a coarser k-mesh as a check (28 atoms, 5×5×5 k-mesh): 19 s on 4 vCPUs (Intel Xeon).", "r²SCAN single point (28 atoms, 6×6×6 k-mesh): 18 s on 4 vCPUs (AMD EPYC).", "Together these used 5.9 vCPU-minutes."]}}